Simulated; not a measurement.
{"formula": "Tl2Cu(SeO3)2", "space_group": "C2/m", "property": "refractive index and optical absorption", "method": {"name": "r²SCAN+rVV10 by independent particles, moved to HSE06's gap, without excitons, local fields, phonons or spin–orbit coupling", "program": "dft", "known_error": "We have no test on magnets, and in our tests on 54 other crystals with direct gaps over 1.2 eV, it missed the refractive index measured below the gap by 3% on average."}, "notes": ["The onsets share the error of HSE06's gap. In our tests on nine magnetic oxides of copper, HSE06's gap was always wider than the measured one, by 1.4 eV on average.", "The remaining notes are on the crystal's structure and ground state.", "r²SCAN binds monovalent Cu in oxides too weakly against divalent Cu and the metal, by about 0.1 eV for each Cu atom in our test against measurement. So it makes Cu₂O unstable against CuO and Cu, though the real one is stable.", "Without a U, the gap in r²SCAN+rVV10 of a compound with moments on an open d shell can be several times too narrow.", "r²SCAN+rVV10 can choose the wrong magnetic order, or give one to a crystal that really has none."], "caution": "Some of these results are doubtful; see the notes after them.", "structure": {"cell": {"a": 11.955, "b": 5.251, "c": 7.6, "beta": 128.18}, "sites": [["Tl", "4i", 0.1856, 0, 0.7423], ["Cu", "2a", 0, 0, 0], ["Se", "4i", 0.4412, 0, 0.6805], ["O", "4i", 0.3794, 0, 0.1508], ["O", "8j", 0.1067, 0.2486, 0.2348]], "relaxed_in": "r²SCAN+rVV10", "starting_structure": "a calculated one from the Alexandria database"}, "values": {"refractive_index_at_long_wavelengths": 2.06, "electronic_permittivity": 4.23, "refractive_index_at_589_nm": 2.14, "refractive_index_at_589_nm_by_polarisation": {"along c": 2.03, "perpendicular to the bc plane": 2.15, "along b": 2.23}, "birefringence_at_long_wavelengths": 0.16, "birefringence_at_589_nm": 0.2, "abbe_number": 15, "onset_of_direct_absorption_at_1_per_μm_eV": 2.87, "onset_above_band_gap_eV": 0.04, "onset_of_direct_absorption_at_10_per_μm_eV": 3.66, "direct_absorption_at_589_nm_per_μm": 0, "efficiency_of_an_ideal_solar_cell_0.5_μm_thick_by_direct_absorption_percent": 5.6}, "ground_state": {"method": "r²SCAN+rVV10", "program": "dft", "energy_above_hull_meV_per_atom": 33, "magnetic_order": "antiferromagnetic"}, "notes_on_the_results": {"notes": ["Every transition is moved up by 1.60 eV, which makes the least direct gap 2.87 eV, as in HSE06. The band gap in HSE06 is 2.83 eV, and without phonons nothing is absorbed between the two.", "The transition across r²SCAN+rVV10's least direct gap is weak: its Kane energy 2|p|²/m is 0.06 eV, as a mean over polarisations. No transition at that point up to 3.0 eV higher has a mean Kane energy of 1 eV.", "Up to 10 eV, the mean ε₂, smoothed by 0.1 eV, has peaks of 2.4 at 4.0 eV, 1.4 at 4.6 eV, 5.6 at 7.4 eV and 4.4 at 9.6 eV.", "Sunlight (AM1.5G) offers 2.9 mA/cm² above the band gap of 2.83 eV, of which a film 500 nm thick on a mirror, with no reflection at its front, absorbs 2.4. With only the radiative loss of a perfect absorber with that gap, a film's efficiency would be 5.6%. That is as uncertain as the absorption near the edge.", "The shift exceeds the gap that it corrects, so the strength of the absorption near the edge is uncertain. Where that absorption is strong, the index is uncertain too, even at long wavelengths. In a magnet one shift for all transitions is crude, and those within an ion's own shell, which colour many such crystals, are missing. Local fields would lower the index and the absorption most for light polarised perpendicular to its chains. If p, d or f levels of Tl form a band edge, spin–orbit coupling mixes them, which can brighten a weak or forbidden transition, though not one that parity forbids."]}, "run_times": {"this_property": ["HSE06 single point with band energies (22 atoms, 24 k-points, bands at 4 k-points, spin-polarised): 2.0 min on 16 vCPUs (Intel Xeon).", "r²SCAN+rVV10 single point with independent-particle optics (22 atoms, 120 k-points, 189 bands, k·p interpolation between the k-points, spin-polarised): 2.8 min on 16 vCPUs (Intel Xeon).", "r²SCAN+rVV10 single point with independent-particle optics (22 atoms, 120 k-points, 1 k-point for the optics, 30 empty bands, spin-polarised): 97 s on 16 vCPUs (Intel Xeon).", "Together these used 1.7 vCPU-hours."]}}